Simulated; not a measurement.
{"formula": "Mo5Cr11", "space_group": "Pm", "property": "electric field gradients and quadrupole couplings", "method": {"name": "r²SCAN", "program": "dft", "known_error": "In our tests on 74 crystals, none a known magnet or with a U, 83 quadrupole couplings lay typically 10% from the measured ones, but small ones can be far off, and in four salts with nearly degenerate d orbitals Fe's Mössbauer splittings were mostly 1.6 to 3 times too large."}, "notes": ["The gradients are for atoms at rest. Vzz is the tensor's principal value of largest size. A coupling is the size of eQVzz/h, for the isotope's tabulated quadrupole moment Q (Stone, IAEA, INDC(NDS)-0833, 2021). A site's number counts its element's sites in the structure's order.", "The gradients are those of the magnetic state, whose order, uneven filling of the orbitals or slight distortion can give a site a gradient or an asymmetry that the structure's symmetry forbids. Where it makes a site's atoms differ, the largest is given. An NQR line leaves out the hyperfine field of that order, which would split it.", "The remaining notes are on the crystal's structure and ground state.", "r²SCAN puts the magnetic metals Cr, Fe and Co too low in energy beside many of their compounds, so one that has been made can seem unstable, most of all where that element is among its competing phases.", "r²SCAN can give a metal moments that are too large, or that the real one lacks, and can choose the wrong order."], "caution": "Some of these results are doubtful; see the notes after them.", "structure": {"cell": {"a": 6.038, "b": 6.052, "c": 6.048, "beta": 90.06}, "sites": [["Mo", "1a", 0, 0, 0], ["Mo", "1a", 0.0009, 0, 0.4974], ["Mo", "1b", 0.4972, 0.5, 0.0006], ["Mo", "2c", 0.7486, 0.2504, 0.7485], ["Cr", "1a", 0.497, 0, 0.0017], ["Cr", "1a", 0.4978, 0, 0.4973], ["Cr", "1b", 0.4961, 0.5, 0.4973], ["Cr", "1b", 1.0007, 0.5, 0.0017], ["Cr", "1b", 1.0009, 0.5, 0.4972], ["Cr", "2c", 0.2492, 0.2505, 0.7484], ["Cr", "2c", 0.2495, 0.2507, 0.2504], ["Cr", "2c", 0.7481, 0.2507, 0.2495]], "relaxed_in": "r²SCAN", "starting_structure": "a calculated one from the Alexandria database"}, "values": {"sites": {"Mo1": {"Vzz_1e21_V_per_m2": -3.03, "asymmetry": 0.06, "isotope": "95Mo", "quadrupole_coupling_size_MHz": 1.61, "highest_NQR_line_MHz": 0.483}, "Mo2": {"Vzz_1e21_V_per_m2": -2.98, "asymmetry": 0.0, "isotope": "95Mo", "quadrupole_coupling_size_MHz": 1.58, "highest_NQR_line_MHz": 0.475}, "Mo3": {"Vzz_1e21_V_per_m2": null}, "Mo4": {"Vzz_1e21_V_per_m2": -3.02, "asymmetry": 0.27, "isotope": "95Mo", "quadrupole_coupling_size_MHz": 1.61, "highest_NQR_line_MHz": 0.476}, "Cr1": {"Vzz_1e21_V_per_m2": 2.07, "asymmetry": 0.01, "Vzz_axis": "at 60° to its shortest bond (to Cr)", "isotope": "53Cr", "quadrupole_coupling_size_MHz": 7.51, "highest_NQR_line_MHz": 3.75}, "Cr2": {"Vzz_1e21_V_per_m2": -2.08, "asymmetry": 0.13, "Vzz_axis": "at 51° to its shortest bond (to Cr)", "isotope": "53Cr", "quadrupole_coupling_size_MHz": 7.56, "highest_NQR_line_MHz": 3.79}, "Cr3": {"Vzz_1e21_V_per_m2": -1.94, "asymmetry": 0.01, "Vzz_axis": "along c", "isotope": "53Cr", "quadrupole_coupling_size_MHz": 7.02, "highest_NQR_line_MHz": 3.51}, "Cr4": {"Vzz_1e21_V_per_m2": 2.1, "asymmetry": 0.05, "Vzz_axis": "at 59° to its shortest bond (to Cr)", "isotope": "53Cr", "quadrupole_coupling_size_MHz": 7.61, "highest_NQR_line_MHz": 3.81}, "Cr5": {"Vzz_1e21_V_per_m2": -2.03, "asymmetry": 0.42, "Vzz_axis": "along b", "isotope": "53Cr", "quadrupole_coupling_size_MHz": 7.36, "highest_NQR_line_MHz": 3.79}, "Cr6": {"Vzz_1e21_V_per_m2": -1.94, "asymmetry": 0.25, "Vzz_axis": "at 52° to its shortest bond (to Cr)", "isotope": "53Cr", "quadrupole_coupling_size_MHz": 7.05, "highest_NQR_line_MHz": 3.56}, "Cr7": {"Vzz_1e21_V_per_m2": -0.36, "asymmetry": 0.71, "Vzz_axis": "towards a neighbouring Mo", "isotope": "53Cr", "quadrupole_coupling_size_MHz": 1.3, "highest_NQR_line_MHz": 0.704}, "Cr8": {"Vzz_1e21_V_per_m2": -1.97, "asymmetry": 0.57, "Vzz_axis": "at 50° to its shortest bond (to Mo)", "isotope": "53Cr", "quadrupole_coupling_size_MHz": 7.13, "highest_NQR_line_MHz": 3.75}}}, "ground_state": {"method": "r²SCAN", "program": "dft", "energy_above_hull_meV_per_atom": 115, "magnetic_order": "ferrimagnetic"}, "notes_on_the_results": {"notes": ["In 10²¹ V/m², Vzz comes out as +0.33 (asymmetry 0.66) at Mo3. That isn't given as a value, since it changes much with the k-points.", "At Cr7, a coarser mesh of k-points changes the gradient by 12%.", "By Löwdin's projections, Cr1's d orbitals hold 5.01 electrons, and dxy + dx²−y² − (dxz + dyz)/2 − dz² is +0.05, with z along the axis of Vzz; Cr2's d orbitals hold 5.04 electrons, and dxy + dx²−y² − (dxz + dyz)/2 − dz² is −0.05, with z along the axis of Vzz; Cr4's d orbitals hold 5.01 electrons, and dxy + dx²−y² − (dxz + dyz)/2 − dz² is +0.05, with z along the axis of Vzz. These counts move charge from anions to cations, so they compare only between sites with like neighbours, and to about 0.03 electron. A positive imbalance makes Vzz more positive, but uneven p orbitals, which aren't counted, often outweigh it.", "At Mo1, Mo2 and Mo4, a coarser mesh of k-points may change the gradient by up to a quarter, or by 0.04 × 10²¹ V/m² where it is small."]}, "run_times": {"this_property": ["r²SCAN single point with electric field gradients, 2 runs (16 atoms, spin-polarised): 2.8 min (392 k-points) and 7.7 min (896 k-points) on 16 vCPUs (Intel Xeon).", "r²SCAN single point (16 atoms, 392 k-points, spin-polarised): 6.0 min on 16 vCPUs (Intel Xeon).", "Together these used 4.4 vCPU-hours."]}}